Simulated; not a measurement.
{"formula": "PtTeIBr", "space_group": "P2_1/m", "property": "spin–orbit splittings at the band edges", "method": {"name": "r²SCAN with spin–orbit coupling", "program": "dft", "known_error": "In our tests on 11 semiconductors with no atom heavier than tellurium, r²SCAN's split-off energies were typically 5% under the measured ones (in Carrier and Wei, arXiv:cond-mat/0403409), while its gaps are usually too narrow, and its spin splittings have had only one test against measurement (Sakano et al., arXiv:1205.3005)."}, "notes": ["The bands, and so the gap, were made self-consistent with spin–orbit coupling, with no atom moved.", "The crystal has an inversion, which with time reversal keeps every level twofold, so no band's spins are split.", "Coordinates of k are in the reciprocal axes of the conventional cell."], "caution": "Some of these results are doubtful; see the notes after them.", "structure": {"cell": {"a": 6.944, "b": 3.988, "c": 8.504, "beta": 109.1}, "sites": [["Pt", "2e", 0.2479, 0.25, 0.0119], ["Te", "2e", 0.9825, 0.25, 0.1686], ["I", "2e", 0.482, 0.25, 0.805], ["Br", "2e", 0.7964, 0.25, 0.5685]], "relaxed_in": "r²SCAN+rVV10", "starting_structure": "a calculated one, made by putting other elements into a structure from the Materials Project or the Crystallography Open Database and relaxing it with the learned potential PET-OMat"}, "values": {"r²SCAN_gap_without_the_coupling_eV": 0.21, "r²SCAN_gap_with_the_coupling_eV": 0.11, "valence_top_at": "Γ", "conduction_bottom_at": "near k = (0, 0.44, 0)", "valence_spin_splitting_meV": 0, "valence_spin_splitting_coefficient_α_eV_Å": 0, "conduction_spin_splitting_meV": 0, "conduction_spin_splitting_coefficient_α_eV_Å": 0}, "ground_state": {"method": "r²SCAN+rVV10", "program": "dft", "energy_above_hull_meV_per_atom": 3, "magnetic_order": "none"}, "notes_on_the_results": {"notes": ["In so narrow a gap the coupling may have inverted the bands, which this calculation doesn't check.", "Without the coupling, neither edge is a threefold level that lies clear of the other bands, so no split-off energy is given.", "The remaining notes are on the crystal's structure and ground state.", "The crystal's relaxation began in space group P-1 with 8 atoms in the primitive cell, and ended within 0.03 Å of the higher symmetry of space group P2_1/m.", "In r²SCAN+rVV10, a gap as narrow as this crystal's is often half the real one, or less."]}, "run_times": {"this_property": ["r²SCAN single point (8 atoms, 48 k-points): 8 s on 4 vCPUs (Intel Xeon).", "r²SCAN single point (8 atoms, 192 k-points): 11 s on 16 vCPUs (Intel Xeon).", "r²SCAN single point with band energies, 3 runs (8 atoms, 96 k-points): from 11 s (bands at 77 k-points) to 15 s (bands at 68 k-points) on 16 vCPUs (Intel Xeon), summing to 40 s.", "r²SCAN single point with band energies, 2 runs (8 atoms, 96 k-points): 13 s (bands at 17 k-points) and 15 s (bands at 34 k-points) on 4 vCPUs (Intel Xeon).", "r²SCAN+SOC single point with band energies (8 atoms, 72 k-points, with a search for the band edges over many further k-points): 23 s on 16 vCPUs (Intel Xeon).", "Together these used 22 vCPU-minutes."]}}